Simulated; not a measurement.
{"formula": "BaSe2", "space_group": "C2/c", "property": "band gap under pressure", "method": {"name": "r²SCAN+rVV10, from cells of slightly less and more volume with the shape and atoms relaxed, at 0 K", "program": "dft", "known_error": "In our tests of r²SCAN on nine mostly stiff crystals without moments, the gap's dE/d ln V was on average 1.0 eV from the measured one and its dE/dP 7 meV per GPa, though a soft crystal's error per GPa can be many times that."}, "caution": "Some of these results are doubtful; see the notes after them.", "structure": {"cell": {"a": 9.775, "b": 4.915, "c": 9.314, "beta": 117.87}, "sites": [["Ba", "4e", 0, 0.1279, 0.25], ["Se", "8f", 0.1567, 0.3711, 0.0271]], "relaxed_in": "r²SCAN+rVV10", "starting_structure": "a measured one from the Crystallography Open Database"}, "values": {"gap_slope_with_pressure_meV_per_GPa": -28.3, "gap_slope_with_log_volume_eV": 0.97, "least_direct_gap_slope_with_log_volume_eV": 0.99, "hydrostatic_bulk_modulus_GPa": 34.3}, "ground_state": {"method": "r²SCAN+rVV10", "program": "dft", "energy_above_hull_meV_per_atom": 11, "band_gap_eV": 1.03, "magnetic_order": "none"}, "notes_on_the_results": {"notes": ["With 2% less and more volume (steps of 0.02 in ln V), and the shape and atoms relaxed, the pressure changes by +0.72 and −0.66 GPa, which is a bulk modulus of 34.3 GPa. Each 1% of volume changes a by 0.25%, b by 0.47% and c by 0.39%, and the angles too.", "The r²SCAN+rVV10 gap changes by −19 meV when squeezed and by +20 meV when stretched, so dE/d ln V is 0.97 eV and dE/dP is −28.3 meV per GPa.", "The least direct gap changes by −20 meV when squeezed and by +20 meV when stretched, so its dE/d ln V is 0.99 eV and its dE/dP is −28.7 meV per GPa.", "A slope of under 1 eV in the volume is within the method's error, so even its sign is unsure.", "The remaining notes are on the crystal's structure and ground state.", "At its size, the gap in r²SCAN+rVV10 is typically 20 to 40% too narrow, by our tests, and can be under half the real one."]}, "run_times": {"this_property": ["r²SCAN+rVV10 relaxation in a fixed cell, 7 runs (6 atoms, 240 k-points): from 6 s (1 step) to 15 s (4 steps) on 16 vCPUs (AMD EPYC), summing to 77 s.", "r²SCAN+rVV10 single point with band energies, 3 runs (6 atoms, bands at 55 k-points): from 11 s (64 k-points) to 12 s (60 k-points) on 4 vCPUs (AMD EPYC), summing to 35 s.", "Together these used 23 vCPU-minutes."]}}